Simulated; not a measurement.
{"formula": "Tm2Pd2In", "space_group": "P4/mbm", "property": "vacancy", "of": {"defect": "Tm vacancy", "charge": 0}, "method": {"name": "r²SCAN supercell, relaxed in a fixed cell", "program": "our DFT code", "known_error": "In 25 pure metals the vacancy's energy was 0.3 eV from the measured one on average and up to 1.1 eV off; no alloy or metallic compound was checked, and of magnetic compounds only two oxides, whose O vacancies were 0.3 and 0.9 eV too high."}, "notes": ["It is in a supercell of 60 atoms that repeats every 10.8 Å.", "The 4f electrons of Tm are held in the core, so their moments are left out, and their number can't change beside a vacancy.", "In the compound the chemical potential of Tm is at most its element's, and wherever it is lower, the vacancy costs less by as much.", "The remaining notes are on the crystal's structure and ground state.", "Tm is calculated as trivalent, with its 4f electrons held in the core, so their moment and levels are left out. Its PAW file is pslibrary's, regenerated with an added f projector that was set by agreement with VASP."], "caution": "The crystal's structure or ground state is in some doubt; see the notes after the results.", "structure": {"cell": {"a": 7.638, "c": 3.597}, "sites": [["Tm", "4g", 0.1727, 0.6727, 0], ["Pd", "4h", 0.3715, 0.8715, 0.5], ["In", "2b", 0, 0, 0.5]], "relaxed_in": "r²SCAN", "starting_structure": "a calculated one from the Materials Project"}, "values": {"formation_energy_with_its_atom_put_in_its_element_eV": 3.32, "the_same_with_no_atom_moved_eV": 3.53, "element_as": "hcp Tm (space group P6_3/mmc; taken without spin, though weak 5d moments would lower that metal by about 25 meV per atom in r²SCAN with 4f frozen)", "change_of_net_moment_without_4f_moments_muB": 0.0}, "ground_state": {"method": "r²SCAN", "program": "our DFT code", "energy_above_hull_meV_per_atom": 0, "magnetic_order_without_4f_moments": "none"}, "notes_on_the_results": {"notes": ["Relaxing moves the nearest atoms: 6 Pd by 0.10 to 0.27 Å inwards; 4 In by 0.09 Å inwards. The only distance that shortens by 0.4 Å or more, to under 3.6 Å, is Pd–Pd, from 3.60 to 3.14 Å.", "A learned potential (PET-OMat) gave DFT its first guess, and found no other low minimum by pushing the atoms around this vacancy.", "The remaining notes are on the crystal's structure and ground state.", "Learned potentials relaxed some other structures of this formula and put them higher, and DFT didn't calculate them, so one may still be lower."]}, "run_times": {"this_property": ["The learned potential PET-OMat, relaxations of a supercell with a vacancy (59 atoms, 1 defect position): 39 s on 16 vCPUs (Intel Xeon).", "Our DFT code, r²SCAN relaxation in a fixed cell, 2 runs (16 k-points, 4 steps): 49 s (59 atoms) and 54 s (60 atoms) on 16 vCPUs (AMD EPYC).", "Our DFT code, r²SCAN single point, 4 runs (59 atoms): from 38 s (16 k-points) to 4.1 min (147 k-points) on 16 vCPUs (AMD EPYC), summing to 6.7 min.", "Our DFT code, r²SCAN single point, 2 runs (10 atoms): 11 s (96 k-points) and 33 s (882 k-points) on 4 vCPUs (AMD EPYC).", "Together these used 2.5 vCPU-hours.", "Its runs, timed or not, include those on the perfect crystal, but not any shared ones behind its element's energy."]}}